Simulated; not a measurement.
{"material": "Pb(111) on SiO₂(111) (α-cristobalite structure)", "family": "metal films on oxides and halides", "design": {"metal": "Pb(111)", "substrate": "cristobalite-SiO2(111)"}, "interface": "Pb(111) on SiO₂(111) (α-cristobalite structure)", "metal_structure": "fcc", "model": "A clean film on a clean face, at 0 K. It is strained to a common cell with at least six of its atoms to a layer, and never to a smaller one or a multiple of that, even where the two lattices match, so it usually meets the face at many different sites. The work of adhesion is the work to part them, or twice the metal's surface energy if that is less. The contact angle follows from it by the Young–Dupré equation.", "method": "r²SCAN+rVV10 with PAW, in the DFT code. The learned potential PET-MAD searched for the face's reconstruction and the film's placing, and DFT relaxed the lowest that it found, with the ceramic's lower half held and the film's outer layers rigid. There is no dipole correction. The film was laid on two reconstructions. The first is from a search of the face's smallest cell, and the second is the lowest that fits this cell from further searches, of larger cells too. The work is counted from the more stable interface, which is the second, to the lower of the two bare slabs and of the two free films. The structures, the distances and the work before the sides relax are that interface's. Each material's crystal, the ceramic's surface energy and the metal's were calculated once beforehand, and aren't among this design's timed runs. The crystals are from the DFT code, and a surface energy whose method isn't given above is from the DFT code.", "check_against_measurements": {"summary": "The work of adhesion was compared with published wetting, mostly read at second hand (Harding 1970, Ogino 1973, Li 1992, Gladkikh 2015, and others). Nearly all is of liquid drops, whose works were divided by 0.78, the median ratio of the liquids' measured tensions to the calculated surface energies. On 46 pairs, changes were 0.73 J/m² off, against 0.84 for predicting none, but changes of substrate alone were no better than predicting none, and Fe, Co and Ni on silica came out about 1 J/m² too low. So the least change is supported only for a change of metal. A single contact angle, fitted to all pairs, does better, at 0.60. Pairs that reacted in the laboratory were left out, though some are allowed here, such as Ti on MgO. The angle was not scored, and the height and the barrier are unchecked. Three pairs that were found later, on Y₂O₃ and BaTiO₃, were missed by 0.4 to 0.6 J/m², and leave those figures nearly as they are. Only 16 of the listed crystals were compared, so the rest are unchecked, as are films of Sb, Bi and compounds.", "properties": {"work of adhesion": {"bar": "missed, with an error in a change of 0.73 J/m² where at most 0.45 was allowed, and 73% of signs right where 80% were needed", "least_change_taken_as_resolved": "0.8 J/m²"}}, "failed": {"a work of adhesion's change between two substrates": "an error in a change of 0.68 J/m², against a bar of 0.45 and 0.60 for predicting no change"}}, "caution": "Some of these results are doubtful; see the notes after them.", "work_of_adhesion_J_per_m2": 0.19, "work_to_part_J_per_m2": 0.19, "work_to_part_before_sides_relax_J_per_m2": 0.19, "work_to_part_by_PET_MAD_J_per_m2": 0.14, "given_back_as_sides_relax_J_per_m2": {"film": 0.0, "ceramic": 0.0}, "contact_angle_degrees": 126, "metal_surface_energy_J_per_m2": 0.47, "ceramic_surface_energy_mean_of_both_faces_J_per_m2": null, "first_layer_above_highest_ceramic_atom_angstrom": null, "first_layer_to_nearest_ceramic_atom": null, "in_the_top_angstrom_of_a_cell_of_the_bare_face": "6 O and 4 Si, over the 2 cells that the film spans, for the reconstruction under the film", "area_angstrom2": 105.0, "film_principal_strains": [0.0531, -0.0616], "angle_as_laid_between_film_shortest_in_plane_bond_and_face_shortest_repeat_degrees": 0.0, "k_mesh": [4, 2, 1], "electron_barrier_with_HSE06_edges_eV": 2.1, "ceramic_HSE06_gap_on_its_mesh_eV": 7.63, "barrier_range_over_the_middle_atoms_eV": 0.47, "barrier_definition": "The bulk's HSE06 conduction edge, lined up on the electrostatic potential at the slab's middle atoms, less the slab's r²SCAN+rVV10 Fermi level. The range is the span of those atoms' line-ups. That span is between single sites of a thin, relaxed slab, and isn't the mean's error. In 173 test designs the innermost atoms alone moved the mean by at most about 0.25 eV.", "crystals": ["SiO₂ is indexed in P41212, with a = 4.897 Å, c = 6.746 Å, as DFT relaxed it. It started from the Crystallography Open Database's entry 9009686, which PET-MAD relaxed first."], "structure_relaxed_by_PET_MAD": {"cell_angstrom": [[6.925, 0.0, 0.0], [0.0, 15.165, 0.0], [0.0, 0.0, 34.573]], "elements": ["Si", "Si", "O", "O", "O", "O", "O", "O", "Si", "Si", "O", "O", "O", "O", "O", "O", "Si", "Si", "O", "O", "Si", "Si", "O", "O", "Si", "Si", "O", "O", "O", "O", "O", "O", "Si", "Si", "O", "O", "O", "O", "O", "O", "Si", "Si", "O", "O", "Si", "Si", "O", "O", "Si", "Si", "O", "O", "O", "O", "O", "O", "Si", "Si", "O", "O", "O", "O", "O", "O", "Si", "Si", "O", "O", "Si", "Si", "O", "O", "Si", "Si", "O", "O", "O", "O", "O", "O", "Si", "Si", "O", "O", "O", "O", "O", "O", "Si", "Si", "O", "O", "Si", "Si", "O", "O", "Pb", "Pb", "Pb", "Pb", "Pb", "Pb", "Pb", "Pb", "Pb", "Pb", "Pb", "Pb", "Pb", "Pb", "Pb", "Pb", "Pb", "Pb", "Pb", "Pb", "Pb", "Pb", "Pb", "Pb", "Pb", "Pb", "Pb", "Pb", "Pb", "Pb", "Pb", "Pb", "Pb", "Pb", "Pb", "Pb", "Pb", "Pb", "Pb", "Pb"], "positions_angstrom": [[4.87, 2.553, 6.587], [1.407, 10.136, 6.587], [4.514, 3.784, 5.529], [1.052, 11.367, 5.529], [6.15, 6.009, 5.5], [2.687, 13.591, 5.5], [5.914, 1.303, 6.311], [2.451, 8.885, 6.311], [4.799, 5.378, 5.773], [1.336, 12.96, 5.773], [3.436, 1.876, 6.882], [6.899, 9.458, 6.882], [5.54, 3.483, 7.754], [2.077, 11.066, 7.754], [3.511, 6.26, 6.253], [0.048, 13.843, 6.253], [3.191, 7.64, 7.12], [6.654, 0.058, 7.12], [1.288, 3.142, 7.768], [4.75, 10.724, 7.768], [2.195, 1.812, 7.914], [5.657, 9.394, 7.914], [1.179, 0.565, 7.672], [4.642, 8.147, 7.672], [0.019, 3.789, 8.517], [3.481, 11.372, 8.517], [0.3, 5.366, 8.651], [3.763, 12.949, 8.651], [2.214, 7.22, 8.347], [5.677, 14.802, 8.347], [2.909, 1.812, 9.36], [6.372, 9.394, 9.36], [1.39, 6.3, 9.413], [4.853, 13.882, 9.413], [6.722, 3.077, 9.958], [3.26, 10.66, 9.958], [2.387, 5.367, 10.265], [5.85, 12.949, 10.265], [0.516, 7.231, 10.412], [3.979, 14.813, 10.412], [3.456, 1.141, 10.718], [6.918, 8.723, 10.718], [4.715, 4.555, 10.861], [1.253, 12.137, 10.861], [5.622, 3.244, 11.119], [2.16, 10.826, 11.119], [4.715, 1.932, 11.377], [1.253, 9.515, 11.377], [3.463, 5.339, 11.508], [0.0, 12.921, 11.508], [3.95, 6.812, 11.93], [0.485, 14.395, 11.929], [2.324, 1.105, 11.831], [5.788, 8.687, 11.833], [6.329, 3.443, 12.59], [2.865, 11.025, 12.591], [1.429, 0.203, 12.782], [4.893, 7.785, 12.784], [2.639, 4.709, 12.76], [6.104, 12.29, 12.76], [5.782, 6.919, 13.853], [2.317, 14.499, 13.849], [0.557, 1.265, 13.587], [4.019, 8.846, 13.588], [6.821, 2.68, 13.916], [3.358, 10.261, 13.917], [2.111, 6.164, 15.046], [5.573, 13.746, 15.044], [2.286, 4.67, 14.329], [5.748, 12.251, 14.329], [1.004, 3.698, 14.603], [4.466, 11.28, 14.603], [5.789, 7.059, 15.466], [2.325, 14.644, 15.461], [3.377, 0.705, 15.834], [6.843, 8.285, 15.842], [5.599, 2.188, 14.908], [2.137, 9.77, 14.912], [3.658, 4.127, 15.018], [0.194, 11.708, 15.019], [4.738, 1.596, 16.155], [1.279, 9.177, 16.161], [5.785, 5.484, 16.093], [2.321, 13.069, 16.091], [5.555, 0.435, 17.0], [2.096, 8.016, 17.006], [4.604, 3.001, 17.069], [1.145, 10.586, 17.071], [4.455, 4.505, 16.382], [0.993, 12.089, 16.38], [0.87, 0.003, 15.948], [4.335, 7.584, 15.954], [2.951, 6.82, 16.309], [6.412, 14.405, 16.305], [3.418, 5.509, 17.216], [6.88, 13.094, 17.212], [6.568, 4.329, 20.34], [3.099, 4.302, 20.325], [1.05, 7.345, 20.313], [4.508, 7.341, 20.315], [2.423, 10.387, 20.29], [0.332, 13.404, 20.319], [5.895, 10.363, 20.343], [3.802, 13.415, 20.341], [1.758, 1.253, 20.349], [5.22, 1.275, 20.319], [6.928, 2.311, 23.079], [3.461, 2.304, 23.099], [1.368, 5.348, 23.09], [4.829, 5.346, 23.084], [2.765, 8.378, 23.074], [0.691, 11.396, 23.096], [6.228, 8.367, 23.083], [4.15, 11.412, 23.072], [2.074, 14.435, 23.096], [5.53, 14.448, 23.107], [0.595, 0.219, 26.213], [4.058, 0.219, 26.213], [1.98, 3.252, 26.213], [5.443, 3.252, 26.213], [3.365, 6.285, 26.213], [1.288, 9.318, 26.213], [6.828, 6.285, 26.213], [4.75, 9.318, 26.213], [2.673, 12.351, 26.213], [6.135, 12.351, 26.213], [7.059, 4.263, 29.073], [3.596, 4.263, 29.073], [1.518, 7.296, 29.073], [4.981, 7.296, 29.073], [2.904, 10.329, 29.073], [0.826, 13.362, 29.073], [6.366, 10.329, 29.073], [4.289, 13.362, 29.073], [2.211, 1.23, 29.073], [5.674, 1.23, 29.073]]}, "structure_relaxed_by_DFT": {"cell_angstrom": [[6.925, 0.0, 0.0], [0.0, 15.165, 0.0], [0.0, 0.0, 34.573]], "elements": ["Si", "Si", "O", "O", "O", "O", "O", "O", "Si", "Si", "O", "O", "O", "O", "O", "O", "Si", "Si", "O", "O", "Si", "Si", "O", "O", "Si", "Si", "O", "O", "O", "O", "O", "O", "Si", "Si", "O", "O", "O", "O", "O", "O", "Si", "Si", "O", "O", "Si", "Si", "O", "O", "Si", "Si", "O", "O", "O", "O", "O", "O", "Si", "Si", "O", "O", "O", "O", "O", "O", "Si", "Si", "O", "O", "Si", "Si", "O", "O", "Si", "Si", "O", "O", "O", "O", "O", "O", "Si", "Si", "O", "O", "O", "O", "O", "O", "Si", "Si", "O", "O", "Si", "Si", "O", "O", "Pb", "Pb", "Pb", "Pb", "Pb", "Pb", "Pb", "Pb", "Pb", "Pb", "Pb", "Pb", "Pb", "Pb", "Pb", "Pb", "Pb", "Pb", "Pb", "Pb", "Pb", "Pb", "Pb", "Pb", "Pb", "Pb", "Pb", "Pb", "Pb", "Pb", "Pb", "Pb", "Pb", "Pb", "Pb", "Pb", "Pb", "Pb", "Pb", "Pb"], "positions_angstrom": [[4.87, 2.553, 6.587], [1.407, 10.136, 6.587], [4.514, 3.784, 5.529], [1.052, 11.367, 5.529], [6.15, 6.009, 5.5], [2.687, 13.591, 5.5], [5.914, 1.303, 6.311], [2.451, 8.885, 6.311], [4.799, 5.378, 5.773], [1.336, 12.96, 5.773], [3.436, 1.876, 6.882], [6.899, 9.458, 6.882], [5.54, 3.483, 7.754], [2.077, 11.066, 7.754], [3.511, 6.26, 6.253], [0.048, 13.843, 6.253], [3.191, 7.64, 7.12], [6.654, 0.058, 7.12], [1.288, 3.142, 7.768], [4.75, 10.724, 7.768], [2.195, 1.812, 7.914], [5.657, 9.394, 7.914], [1.179, 0.565, 7.672], [4.642, 8.147, 7.672], [0.019, 3.789, 8.517], [3.481, 11.372, 8.517], [0.3, 5.366, 8.651], [3.763, 12.949, 8.651], [2.214, 7.22, 8.347], [5.677, 14.802, 8.347], [2.909, 1.812, 9.36], [6.372, 9.394, 9.36], [1.39, 6.3, 9.413], [4.853, 13.882, 9.413], [6.722, 3.077, 9.958], [3.26, 10.66, 9.958], [2.387, 5.367, 10.265], [5.85, 12.949, 10.265], [0.516, 7.231, 10.412], [3.979, 14.813, 10.412], [3.456, 1.141, 10.718], [6.918, 8.723, 10.718], [4.715, 4.555, 10.861], [1.253, 12.137, 10.861], [5.622, 3.244, 11.119], [2.16, 10.826, 11.119], [4.715, 1.932, 11.377], [1.253, 9.515, 11.377], [3.463, 5.339, 11.508], [0.0, 12.921, 11.508], [3.945, 6.818, 11.904], [0.48, 14.401, 11.904], [2.31, 1.102, 11.805], [5.773, 8.685, 11.806], [6.339, 3.453, 12.571], [2.876, 11.035, 12.572], [1.422, 0.203, 12.779], [4.886, 7.785, 12.779], [2.642, 4.695, 12.74], [6.105, 12.276, 12.74], [5.779, 6.921, 13.828], [2.314, 14.502, 13.827], [0.543, 1.272, 13.552], [4.004, 8.854, 13.552], [6.823, 2.689, 13.912], [3.36, 10.27, 13.912], [2.114, 6.175, 15.005], [5.576, 13.757, 15.002], [2.296, 4.675, 14.324], [5.758, 12.256, 14.322], [1.013, 3.7, 14.58], [4.475, 11.282, 14.58], [5.794, 7.061, 15.455], [2.33, 14.644, 15.454], [3.379, 0.715, 15.796], [6.844, 8.296, 15.798], [5.6, 2.195, 14.881], [2.138, 9.778, 14.882], [3.672, 4.137, 14.989], [0.208, 11.718, 14.988], [4.741, 1.604, 16.142], [1.281, 9.185, 16.144], [5.79, 5.486, 16.059], [2.325, 13.069, 16.059], [5.561, 0.44, 16.958], [2.101, 8.023, 16.961], [4.606, 3.007, 17.03], [1.145, 10.591, 17.03], [4.458, 4.514, 16.371], [0.994, 12.096, 16.369], [0.868, 0.007, 15.904], [4.332, 7.589, 15.905], [2.954, 6.826, 16.285], [6.414, 14.409, 16.281], [3.416, 5.517, 17.172], [6.875, 13.099, 17.168], [6.626, 4.32, 20.379], [3.149, 4.311, 20.415], [1.095, 7.351, 20.384], [4.566, 7.339, 20.379], [2.485, 10.382, 20.379], [0.402, 13.409, 20.426], [5.949, 10.371, 20.373], [3.861, 13.415, 20.364], [1.815, 1.259, 20.362], [5.272, 1.269, 20.411], [7.008, 2.304, 23.122], [3.531, 2.302, 23.143], [1.443, 5.346, 23.134], [4.916, 5.338, 23.132], [2.838, 8.372, 23.134], [0.766, 11.39, 23.152], [6.292, 8.374, 23.109], [4.228, 11.411, 23.103], [2.157, 14.436, 23.123], [5.607, 14.443, 23.16], [0.528, 0.22, 26.079], [3.99, 0.22, 26.079], [1.913, 3.253, 26.079], [5.375, 3.253, 26.079], [3.298, 6.286, 26.079], [1.22, 9.319, 26.079], [6.76, 6.286, 26.079], [4.683, 9.319, 26.079], [2.605, 12.352, 26.079], [6.068, 12.352, 26.079], [6.991, 4.264, 28.94], [3.529, 4.264, 28.94], [1.451, 7.297, 28.94], [4.914, 7.297, 28.94], [2.836, 10.33, 28.94], [0.758, 13.363, 28.94], [6.299, 10.33, 28.94], [4.221, 13.363, 28.94], [2.144, 1.231, 28.94], [5.606, 1.231, 28.94]]}, "notes_on_the_results": {"warnings": ["The face's reconstructions come from short searches, so the film or the bare face may prefer yet another.", "The film lies far from the ceramic, and its relaxation tested each atom's force but not the net pull on the film. So it may lie a little high, which would make the work to part a little low."], "why_null": "Values of ceramic_surface_energy_mean_of_both_faces_J_per_m2, first_layer_above_highest_ceramic_atom_angstrom and first_layer_to_nearest_ceramic_atom that aren't known to be sound are left out."}, "run_times": ["search of a film's placings with PET-MAD (136 atoms): 112 s on 16 vCPUs (AMD EPYC).", "r²SCAN+rVV10 relaxation of a slab, 5 runs (40 to 136 atoms): 123 to 331 s each on 16 vCPUs (AMD EPYC, Intel Xeon).", "r²SCAN+rVV10 single point of a bare slab, 2 runs (96 atoms): 40 to 72 s each on 16 vCPUs (AMD EPYC, Intel Xeon).", "r²SCAN+rVV10 single point of a bare film in the DFT code, 2 runs (40 atoms): 35 to 41 s each on 16 vCPUs (AMD EPYC, Intel Xeon).", "r²SCAN+rVV10 single point of a joined cell, 2 runs (136 atoms): 103 to 299 s each on 16 vCPUs (AMD EPYC, Intel Xeon).", "r²SCAN+rVV10 single point of a crystal (12 atoms): 40 s on 16 vCPUs (Intel Xeon).", "HSE06 single point of a crystal (12 atoms): 16 s on 16 vCPUs (Intel Xeon).", "search of a film's placings with PET-MAD (136 atoms): 54 s on 16 vCPUs (Intel Xeon).", "r²SCAN+rVV10 relaxation of a joined cell (136 atoms): 923 s on 16 vCPUs (Intel Xeon).", "r²SCAN+rVV10 relaxation of a bare slab, 2 runs (96 atoms): 132 to 238 s each on 16 vCPUs (Intel Xeon).", "r²SCAN+rVV10 relaxation of a bare film in the DFT code, 2 runs (40 atoms): 106 to 137 s each on 16 vCPUs (AMD EPYC, Intel Xeon)."]}